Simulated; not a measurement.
{"formula": "Zr2SbP", "space_group": "P6_3/mmc", "property": "surface energy and work function", "of": {"face": "(1 0 -1 1)", "terminations": ["Zr, with P at 1.41 Å beneath it as cut", "Sb, with Zr at 0.60 Å and P at 1.34 Å beneath it as cut"]}, "method": {"name": "r²SCAN on a slab", "program": "dft", "known_error": "In our r²SCAN tests, work functions were 0.2 eV too low on average and up to 0.7 (37 faces of 16 crystals), and five elements' mean surface energies within 21% of measurement; compounds' are untested."}, "notes": ["The surface stress is rough: in our test on one face of a metal, it went from 0.8 to 1.9 N/m with the mesh and the thickness.", "The cut isn't flat, but goes round some atoms.", "The cut breaks 9.5 Zr–Sb (2.96 Å), 7.6 Zr–P (2.61 Å) and 7.6 Zr–Zr (3.53 Å) bonds per nm², for the two new faces together.", "The slab's two sides differ, so its energy and stress are their means, and any pair of numbers is in the order of the terminations.", "The slab is bare and stoichiometric. A learned potential (PET-OMat) chose its cut and starting positions, from which r²SCAN relaxed it, with its middle held. A reconstruction may have been missed, and no other thickness was tried.", "The values leave out spin–orbit coupling."], "structure": {"cell": {"a": 3.843, "c": 13.328}, "sites": [["Zr", "4f", "1/3", "2/3", 0.6029], ["Sb", "2c", "1/3", "2/3", 0.25], ["P", "2a", 0, 0, 0]], "relaxed_in": "r²SCAN", "starting_structure": "a calculated one from the Materials Project", "slab": {"atoms": 32, "thickness_A": 12.9, "surface_cell": {"a": 3.84, "b": 13.87, "gamma": 82.0}}}, "values": {"mean_surface_energy_J_per_m2": 1.44, "work_function_eV": [3.12, 4.28], "mean_tensile_surface_stress_averaged_over_directions_N_per_m": 0.8, "outer_atoms_move_out_from_slab_middle_A": [{"Zr": -0.55}, {"Sb": 0.1}]}, "ground_state": {"method": "r²SCAN", "program": "dft", "energy_above_hull_meV_per_atom": 0, "magnetic_order": "none"}, "run_times": {"this_property": ["The learned potential PET-OMat, first guess at the structure, which DFT may not use (8 atoms): 12 s on 4 vCPUs (AMD EPYC).", "The learned potential PET-OMat, screening and relaxations of candidate slabs, 3 runs (at most 112 atoms): from 19 s (1 face) to 4.2 min (13 faces) on 16 vCPUs, summing to 5.2 min.", "r²SCAN relaxation in a fixed cell, 3 runs (cell with vacuum): from 31 s (16 atoms, 60 k-points, 5 steps) to 71 s (32 atoms, 30 k-points, 6 steps) on 16 vCPUs (AMD EPYC), summing to 2.3 min.", "r²SCAN relaxation in a fixed cell (8 atoms, 100 k-points, cell with vacuum, 4 steps): 22 s on 4 vCPUs (AMD EPYC).", "r²SCAN single point, 4 runs: from 19 s (16 atoms, 675 k-points) to 90 s (32 atoms, 60 k-points, cell with vacuum) on 16 vCPUs (AMD EPYC), summing to 2.9 min.", "r²SCAN single point, 4 runs (8 atoms): from 16 s (1,125 k-points) to 94 s (1,260 k-points) on 4 vCPUs (AMD EPYC), summing to 3.4 min.", "Together these used 3.0 vCPU-hours.", "These runs were for 4 cuts of its faces together."]}}